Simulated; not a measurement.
{"step": "Al(N(CH3)2)3F* → Al(N(CH3)2)2F* + N(CH3)2*", "face": "RuAl(100)", "about": "Part of a network of reactions for the thermal atomic layer deposition of RuAl on itself. The slab was cut from the crystal at rev-vdW-DF2's lattice (a = 2.993 Å), and is 8.8 Å thick, with its lowest 57% of atoms held and Al outermost. In rev-vdW-DF2 it had the lowest surface energy of 8 endings of 5 low-index faces that aren't polar, each in its smallest cell, at chemical potentials midway between those of the film's equilibria with its two neighbouring solids. In rev-vdW-DF2's tests of this slab with Cl, CO and an adatom, a finer k-mesh than the energies' moved an energy of adsorption by up to 0.02 eV (0.9%), a wider cell (where the site was the same) by 0.02 eV (0.9%), and more held layers by 0.02 eV (1.2%), where the percentages are of those energies' mean size.", "method": "Plane-wave PAW DFT in our DFT code. rev-vdW-DF2 made the structures and vibrations, from starts that learned potentials proposed, and r²SCAN+rVV10, optB88-vdW and RPBE are single points on those structures. optB88-vdW is close kin to rev-vdW-DF2, so their agreement shows little, and RPBE has no dispersion, so it binds large fragments too weakly. A star marks what is adsorbed. Each fragment is alone in its cell on a clean face, where a film that grows is crowded and rough. Energies are electronic, with no zero-point energy unless they say so. The slab is Al72Ru54, with its lowest 72 atoms held, in a cell of 1.61 nm² by 27.5 Å, with a dipole correction. Its k-mesh is 2×2 shifted for structures and 3×3 for energies, which are extrapolated from a Gaussian smearing of 0.2 eV. Each energy had a search for lower electronic states. rev-vdW-DF2's also tested for a magnet, and the other methods have spin only where it found one. Wavenumbers are with the slab held still, so by the reduced mass the stretch of a bond to one of its atoms is too low, by up to about half where that atom is much the lighter. Reactants and products are each at their lowest found, and apart, from runs that aren't among those timed here. Atoms count as bonded within 1.22 times the sum of their covalent radii plus 0.1 Å, and hollows of different stacking aren't told apart.", "search": "The learned potential PET-MAD began 18 scans and 40 guesses with the bonds half made, and refined the lowest, which it also tried at 24 other places. Another learned potential climbed from 32 copies of the lowest tops. DFT tried 3 of the lowest paths, and a lower one may exist. Moves between sites and conformers are taken to be faster than the step. One calculator jumped between all these structures, which is the likely cause of any warning on its trajectory's energy.", "known_errors": ["Against 15 barriers of small molecules on Ru, Rh, Ir and NiAl, derived from measurements (three are those of functionals that match molecular beams, one of them RPBE), the mean absolute error was 0.41 eV (46% of the mean size) in rev-vdW-DF2, 0.50 (55%) in r²SCAN+rVV10, 0.35 (39%) in optB88-vdW and 0.16 (18%) in RPBE. On average rev-vdW-DF2 put the 7 from the gas 0.56 eV (77%) too low, the 5 splittings on the surface 0.29 eV (31%) too low and the 3 recombinations 0.28 eV (22%) too high. In rev-vdW-DF2, 29 differences between them of over 0.2 eV (0.87 on average) were 58% off, and 86% had the right sign. So rev-vdW-DF2 missed our pass mark (0.2 eV and 25%, with differences under 50% off and 85% right in sign). RPBE met it. Trends between faces are barely tested. No measured case had a halogen, a precursor or a large ligand, or was on Mo or a silicide.", "In all 26 whole reactions that were checked against tabulated enthalpies (of metal halides, carbonyls and RuO₄), all four methods put the way from the gaseous precursor to the film too far uphill, by a mean 1.6 to 1.9 eV a molecule (47% to 57% of the mean size). Their spread doesn't show this error, and how it's shared among the steps is unknown.", "A random 162 steps were searched again on PET-MAD alone, about three times as hard and from another seed. In rev-vdW-DF2 its top was over 0.1 eV lower (about 14% of a typical barrier) in 24, and that much higher in 11. Only 10 of the lower ones were converged saddles that lead to the products, and those were at most 0.5 eV lower.", "As a test of the program alone, VASP made r²SCAN+rVV10 single points on the same structures for 1099 steps of smaller fragments without spin. Its barriers differed from our DFT code's by a mean 0.004 eV (0.6% of their mean size), and by at most 0.03."], "outcome": "The top is a saddle that was converged on DFT's forces, with a negative curvature along its mode. DFT relaxations from its two sides gave the structures before and after it. Those could stop at 0.05 eV/Å, so either may be a shelf and no true minimum.", "top_above_the_reactants_eV": {"rev-vdW-DF2": 0.55, "r²SCAN+rVV10": 0.6, "optB88-vdW": 0.55, "RPBE": 0.51, "range": "0.09 eV, 16% of their mean size (0.05 eV without RPBE)"}, "reaction_energy_eV": {"rev-vdW-DF2": -0.35, "r²SCAN+rVV10": -0.33, "optB88-vdW": -0.3, "RPBE": -0.66, "range": "0.36 eV, 88% of their mean size (0.05 eV without RPBE)", "signs": "agree"}, "rates": {"about": "By transition-state theory, at kT/h over the highest in free energy of the top and the two sides, with no tunnelling, diffusion or count of equivalent paths. Where two fragments meet, a constant is per site, and is to be multiplied by both coverages. The adsorbate's atoms vibrate harmonically on a rigid slab, with imaginary modes and those under 50 cm⁻¹ raised to that, which understates the entropy of what is loosely bound.", "°C": [200, 300, 400], "forward": {"rev-vdW-DF2_zero_point_change_to_the_top_eV": -0.07, "rev-vdW-DF2_prefactor_over_the_top_at_300_°C_per_s": "5.6e+12", "log10_rate_constant_per_s": {"rev-vdW-DF2": [7.6, 8.5, 9.2], "r²SCAN+rVV10": [7.1, 8.1, 8.8], "optB88-vdW": [7.6, 8.5, 9.2], "RPBE": [8.0, 8.9, 9.5], "range": [0.9, 0.8, 0.7], "range_without_RPBE": [0.5, 0.4, 0.4]}}, "backward": {"rev-vdW-DF2_zero_point_change_to_the_top_eV": -0.01, "rev-vdW-DF2_prefactor_over_the_top_at_300_°C_per_s": "2.8e+12", "log10_rate_constant_per_s": {"rev-vdW-DF2": [3.0, 4.6, 5.8], "r²SCAN+rVV10": [2.7, 4.4, 5.6], "optB88-vdW": [3.5, 5.1, 6.1], "RPBE": [0.1, 2.2, 3.7], "range": [3.4, 2.9, 2.4], "range_without_RPBE": [0.8, 0.7, 0.5]}}}, "in_rev-vdW-DF2": {"apart": {"Al(N(CH3)2)3F*": "Al to 1 Al; N to 1 Al (×3)", "Al(N(CH3)2)2F*": "Al to 4 Al and 1 Ru; N to 1 Al (×2); F to 1 Al", "N(CH3)2*": "N to 2 Al"}, "along_the_path": {"before": {"eV_against_the_top_on_the_structures_mesh": -0.53, "parting_Al1–N15_Å": 1.99, "bonded": "Al to 1 Al; N to 1 Al (×3)"}, "top": {"eV_against_the_top_on_the_structures_mesh": 0.0, "parting_Al1–N15_Å": 2.81, "bonded": "Al to 3 Al and 1 Ru; N to 1 Al (×3)"}, "after": {"eV_against_the_top_on_the_structures_mesh": -0.65, "parting_Al1–N15_Å": 3.99, "bonded": "Al to 4 Al and 1 Ru; N to 1 Al (×2); N to 2 Al"}}, "at_the_top": {"bonds_to_the_slab_Å": {"Al1–Al(s)": [2.72, 2.81, 3.06], "Al1–Ru(s)": [2.84], "N6–Al(s)": [1.98], "N15–Al(s)": [1.9], "N24–Al(s)": [2.0]}, "own_bonds_Å": {"Al1–N6": 2.03, "C2–N6": 1.47, "N6–C7": 1.48, "C11–N15": 1.45, "N15–C16": 1.45, "Al1–N24": 1.98, "C20–N24": 1.47, "N24–C25": 1.47, "Al1–F29": 1.71}, "bader_charge_e": -1.47, "bader_charges_e": {"Al1": 2.1, "C2": 0.32, "N6": -1.47, "C7": 0.3, "C11": 0.34, "N15": -1.36, "C16": 0.34, "C20": 0.3, "N24": -1.5, "C25": 0.3, "F29": -0.88}, "work_function_eV": {"clean": 3.39, "with_it": 3.46}, "d_band_centre_of_the_bonded_atoms_when_clean_eV": -1.23, "largest_move_of_a_slab_atom_Å": 0.51, "wavenumbers_cm-1": "53i 71 83 89 104 135 148 164 170 179 201 208 212 217 225 241 250 260 265 271 292 300 307 332 358 380 389 460 492 502 506 527 706 891 910 925 1016 1023 1032 1061 1068 1073 1085 1102 1108 1119 1131 1135 1192 1201 1205 1370 1375 1377 1391 1399 1402 1405 1407 1409 1417 1421 1423 1427 1430 1437 1443 1451 1463 2723 2774 2843 2856 2870 2878 2883 2907 2916 2931 2936 2940 2941 2958 2980 2981 3011 3098", "structure_Å": "Al1 0.00 0.00 2.08; C2 -2.97 -0.26 2.94; H3 -3.93 0.28 2.95; H4 -2.65 -0.43 3.99; H5 -3.15 -1.23 2.47; N6 -1.96 0.51 2.19; C7 -1.98 1.87 2.79; H8 -1.79 1.82 3.87; H9 -1.21 2.51 2.34; H10 -2.96 2.36 2.61; C11 2.60 1.92 2.79; H12 3.51 2.56 2.63; H13 1.74 2.48 2.37; H14 2.43 1.83 3.87; N15 2.74 0.61 2.16; C16 3.82 -0.08 2.84; H17 4.03 -1.06 2.39; H18 4.77 0.50 2.80; H19 3.59 -0.25 3.91; C20 -0.90 -2.74 2.86; H21 -0.65 -3.82 2.83; H22 -1.85 -2.60 2.34; H23 -1.03 -2.45 3.92; N24 0.17 -1.97 2.22; C25 1.43 -2.37 2.88; H26 2.28 -1.90 2.39; H27 1.55 -3.47 2.81; H28 1.43 -2.08 3.95; F29 0.34 0.53 3.66; Ru(s) 0.21 0.31 -0.74; Al(s) -2.07 0.40 0.22; Al(s) 0.22 -1.97 0.22; Al(s) 2.46 0.39 0.30"}}, "notes": ["Whatever has over nine atoms other than H is in a wider cell than the rest. Each energy is taken against its own cell's clean slab."], "run_times": ["a search for a fragment's poses with the learned potential PET-MAD (155 atoms): 1,805 s on 16 vCPUs (Intel Xeon).", "a search for a step's saddles with the learned potential PET-MAD (155 atoms): 2,774 s on 16 vCPUs (Intel Xeon).", "rev-vdW-DF2 search for a saddle and its ends in our DFT code, with the learned potential PET-MAD choosing the steps (155 atoms): 2,737 s on 16 vCPUs (Intel Xeon).", "rev-vdW-DF2 relaxation of a slab in our DFT code (126 atoms): 84 s on 16 vCPUs (AMD EPYC).", "rev-vdW-DF2 single point on a slab in our DFT code, with a search for lower electronic states, 3 runs (126 to 155 atoms): 52 to 572 s each on 16 vCPUs (AMD EPYC, Intel Xeon).", "r²SCAN+rVV10 single point on a slab in our DFT code, with a search for lower electronic states, 2 runs (126 to 155 atoms): 252 to 325 s each on 16 vCPUs (AMD EPYC).", "optB88-vdW single point on a slab in our DFT code, with a search for lower electronic states, 2 runs (126 to 155 atoms): 91 to 161 s each on 16 vCPUs (AMD EPYC, Intel Xeon).", "RPBE single point on a slab in our DFT code, with a search for lower electronic states, 2 runs (126 to 155 atoms): 63 to 83 s each on 16 vCPUs (AMD EPYC).", "searches for saddles and their ends with a learned potential, and not DFT (155 atoms): 30 s on one shared H100.", "rev-vdW-DF2 force constants of an adsorbate by finite differences in our DFT code, 5 runs (155 atoms): 1,162 to 4,717 s each on 16 vCPUs (AMD EPYC, Intel Xeon)."]}